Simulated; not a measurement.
{"formula": "Ca2Pd4GaAs3", "space_group": "P-4m2", "property": "optical response and colour of a metal", "method": {"name": "r²SCAN", "program": "dft", "known_error": "In our tests on 21 metals, its reflectance near 633 nm missed the measured one by 4 percentage points in the median, but by 19 to 28 in copper, TiN and AuAl₂, and in an earlier test by 38 in VN."}, "notes": ["The spectrum is that of independent particles, without local fields or spin–orbit coupling. The free electrons' damping isn't calculated, but taken as 0.1 eV. The transitions between bands are smeared by 0.1 eV, and their lifetimes, which would smooth peaks and dips, are left out.", "A reflectance is a flat surface's at normal incidence, and the colour is that of its mirror reflection in daylight. They and ε are means over polarisations. The film is free-standing and has that mean ε, and the sunlight is AM1.5G. The sphere is far smaller than the wavelength, and a value for a range is a mean over photon energy. The dip is the lowest clear local minimum from 390 to 750 nm, and its place is only rough.", "The lowest plasmon is taken as the first energy at which ε₁ rises through zero with an ε₂ under 2, or under 5 if that zero is sharp. The strongest peak of energy loss can lie far higher. Over 8 eV ε₁ often grazes zero, so the plasmon can be many eV wide, and another zero could have counted. Its energy hasn't been tested against measurement."], "structure": {"cell": {"a": 4.219, "c": 10.568}, "sites": [["Ca", "2g", 0, 0.5, 0.2433], ["Pd", "1a", 0, 0, 0], ["Pd", "1b", 0.5, 0.5, 0], ["Pd", "2g", 0, 0.5, 0.6335], ["Ga", "1c", 0.5, 0.5, 0.5], ["As", "1d", 0, 0, 0.5], ["As", "2g", 0, 0.5, 0.8651]], "relaxed_in": "r²SCAN", "starting_structure": "a calculated one from the Alexandria database"}, "values": {"unscreened_plasma_energy_of_free_electrons_eV": 4.41, "least_unscreened_plasma_energy_over_polarisations_eV": 3.81, "polarisation_of_plasmon_and_onset": "across c", "lowest_plasmon_eV": 14.02, "interband_onset_eV": null, "reflectance_percent": {"450 nm": 34, "550 nm": 57, "633 nm": 63, "650 nm": 64}, "permittivity_at_633_nm": {"ε1": -8.0, "ε2": 9.8}, "dip_in_reflectance": {"wavelength_nm": 420, "reflectance_percent": 24}, "interband_ε2": {"0.5 eV": 82, "0.75 eV": 39, "1 eV": 27, "1.25 eV": 21, "1.5 eV": 17, "2 eV": 9.1, "3 eV": 5.1, "5 eV": 6.3}, "plasmonic_quality_−ε1/ε2_at_633_nm": 0.81, "colour_CIELAB": {"L*": 80, "a*": -3, "b*": 24, "C*": 25}, "sunlight_absorbed_by_an_opaque_piece_percent": 38, "daylight_through_a_10_nm_film_percent": 47, "width_of_hyperbolic_range_eV": 0.0, "absorption_of_a_small_sphere_in_water_um2_per_um3": {"400 to 700 nm": 32, "700 to 1350 nm": 6.1}, "mean_interband_ε2_from_800_to_2500_nm": 32}, "ground_state": {"method": "r²SCAN", "program": "dft", "energy_above_hull_meV_per_atom": 69, "magnetic_order": "none"}, "notes_on_the_results": {"notes": ["The free electrons' plasma energy is 4.41 eV (4.7 across c and 3.8 along c). The plasmon is given for light polarised across c, where the crystal conducts best. That polarisation's ε₁ first rises through zero at 2.64 eV, but with an ε₂ of 6.0 that is too damped to count as a plasmon. The lowest zero that is sharp, or has little loss, is the plasmon at 14.02 eV. By axis, the lowest plasmons are: none under 8 eV (a zero at 2.64 eV is too damped) across c and 2.83 eV along c.", "Up to 8 eV, the mean ε₂ of the transitions between bands has a local peak of 8.0 at 3.5 eV. For light polarised across c, the ε₂ of the transitions between bands is already over 1 at 0.3 eV, the lowest energy that is looked at, so no onset is given. A clear window, in which it stays under 1 just above the plasmon, is looked for only where the plasmon lies under 5 eV.", "At 633 nm, by axis, ε is −6.3 + 9.3i across c and −11 + 11i along c. Depending on the polarisation, it reflects 59% across c and 70% along c, a contrast of 11 points.", "Between 0.5 and 5 eV, a small sphere of it in water absorbs with its most prominent peak at 2.63 eV, where its cross-section for each volume is 52 μm² per μm³ and ε is −3.0 + 3.2i for the polarisation that absorbs most. The sphere's plasmon needs ε₁ near −3.5 and a small ε₂.", "From 5.14 eV to 6.11 eV, ε₁ is negative for one polarisation and positive for another, and that is the widest of several such stretches. But to count as hyperbolic it has to be larger in size than ε₂ in both, and no such range is 0.05 eV wide. Within that stretch it comes nearest at 5.76 eV, where ε is 1.3 + 6.2i across c and −0.80 + 5.4i along c."]}, "run_times": {"this_property": ["r²SCAN single point with independent-particle optics (10 atoms, 300 k-points, 75-point k-mesh for the optics, 163 bands, k·p interpolation between the k-points): 1.8 min on 4 vCPUs (AMD EPYC)."]}}